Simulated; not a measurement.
{"formula": "GeSi2O6", "space_group": "C2/c", "property": "point defect", "of": {"defect": "Cr on Ge's site"}, "method": {"name": "r²SCAN supercell at one k-point, searched from several starting structures in PBEsol, corrected for its size, and set against HSE06's band edges", "program": "VASP 6.6.1, with our DFT code for the band edges and the permittivity, and pydefect 0.10.1 for the correction", "known_error": "Twenty-nine levels of Ti to Cu, nearly all in tetrahedral semiconductors, were 0.2 eV from measured ones on average, but both in gaps of over 3.5 eV were 0.8 too high; formation energies were 0.5 eV off for Schottky and Frenkel pairs, nearly all in halides, and a like calculation of neutral oxygen vacancies was 0.8 eV off."}, "notes": ["Charges from +2 to −4 were calculated, in a supercell of 72 atoms whose images lie 10.5 Å apart. There, at one mean-value k-point, away from Γ, VASP relaxed 34 defect structures with PBEsol, and then, with r²SCAN, the best at each charge that the defect held. A relaxation stops, often at its first step in the second functional, once it is predicted to gain under 4 meV more in the first or 8 meV in the second, and that gain is counted. One that runs out of steps may have up to 50 meV left. The size correction (after Kumagai and Oba) uses a static permittivity of 3.7 to 5.1 by axis.", "Only the nearest neighbours are listed, so longer bonds may be left out.", "The remaining notes are on the crystal's structure and ground state.", "The gap in r²SCAN is typically 20 to 30% too narrow, by our tests."], "caution": "Some of these results are doubtful; see the notes after them.", "structure": {"cell": {"a": 10.458, "b": 10.718, "c": 5.202, "beta": 120.38}, "sites": [["Ge", "4e", 0, 0.2088, 0.25], ["Si", "8f", 0.2117, 0.4201, 0.2928], ["O", "8f", 0.1145, 0.1161, 0.5543], ["O", "8f", 0.1092, 0.297, 0.1539], ["O", "8f", 0.1745, 0.4807, 0.5319]], "relaxed_in": "r²SCAN", "starting_structure": "a calculated one from the Alexandria database"}, "values": {"stable_charges": null, "transition_levels": null}, "ground_state": {"method": "r²SCAN", "program": "our DFT code", "energy_above_hull_meV_per_atom": 42, "magnetic_order": "none"}, "notes_on_the_results": {"notes": ["The band edges are HSE06's, by our DFT code, 6.6 eV apart. Aligned by the mean electrostatic potential, HSE06's valence-band top lies 0.87 eV below r²SCAN's, and its conduction-band bottom 0.35 eV above r²SCAN's, whose gap is 5.41 eV with the supercell's settings. Unless it is said below, a deep level stays put while those edges move, so its depth changes by that edge's shift.", "The defect's levels aren't settled, since at a charge of −4 the whole cell rearranged. Started from the same rearrangement, the perfect supercell gains nothing that matters in PBEsol, so the rearrangement is the defect's own, and reaches too far for this cell.", "The study goes on without counting those runs of the defect, so none of the numbers below is settled. That leaves no calculated state at a charge of −4, though one there may be stable. It may lie far lower, so any formation energy below may be far too high, and any charge beyond those that were calculated is a guess. As the Fermi level rises through the gap, the defect's charge goes from +2 to +1, then 0, then −1. (+2/+1) lies 0.50 eV above the valence-band top and 6.13 eV below the conduction-band bottom. (+1/0) lies 2.07 eV above the valence-band top and 4.56 eV below the conduction-band bottom. (0/−1) lies 4.93 eV above the valence-band top and 1.70 eV below the conduction-band bottom.", "At a charge of +2, it has 4 O at 1.65 Å, where Ge had 4 O at 1.74 Å. At a charge of +1, with one unpaired electron and 94% of the atoms' spin on one Cr, it has 4 O at 1.70 Å, where Ge had 4 O at 1.74 Å. At a charge of 0, with two unpaired electrons and 94% of the atoms' spin on one Cr, it has 4 O at 1.76 Å, where Ge had 4 O at 1.74 Å. At a charge of −1, with three unpaired electrons and 96% of the atoms' spin on one Cr, it has 4 O at 1.86 Å, where Ge had 4 O at 1.74 Å.", "Formation energy, not settled: 0.84 eV with the Fermi level in mid-gap (−1.73 eV at the valence-band top and −0.85 eV at the conduction-band bottom), under the conditions of growth that favour the defect most, with chemical potentials, counted from the elements at 0 K, of −4.44 eV for Cr and −3.25 eV for Ge, in equilibrium with O₂ gas at 1000 K and 1 bar, solid GeO₂ from the Materials Project and solid Cr₂O₃ from the Materials Project. Where the energy is below zero, the defect would form until it had moved the Fermi level. These energies put the crystal 42 meV per atom above its competing phases of other formulas, so it is taken as level with them, which narrows the chemical potentials' range or fixes them.", "At a charge of +1 the defect can capture an electron from the conduction-band bottom, which frees 4.56 eV. Its luminescence isn't settled, since its levels aren't, so these numbers are only for information. The atoms then move, by 1.4 amu^½ Å in mass-weighted distance, and give 1.01 eV to phonons, so the emission peaks at 3.55 eV. Of that relaxation, 0.36 eV is the correction for the cell's size, mostly for the ions' polarisation beyond it. The motion and its forces are only those within the cell. By the forces that set off that motion, the phonons' mean energy is 116 meV, and so the Huang–Rhys factor is 8.7. That makes the band 0.81 eV wide at half its height in the cold, and 0.81 eV at 300 K. The two states' parabolas cross 3.1 eV up, which is the classical barrier to capture without light. Any error in HSE06's gap passes into these energies.", "At a charge of 0 and −4 at least one starting structure didn't settle, or rearranged the whole cell, and is left out. Where Cr has a partly filled d or f shell, its levels are less sure, since r²SCAN misplaces such a shell. At a charge of −2 a state with two unpaired electrons lay lowest in PBEsol, but had some of its charge in a band. So the one that was kept, with four unpaired electrons, may be an excited state, and that charge more stable than it seems.", "The remaining notes are on the crystal's structure and ground state.", "The crystal's relaxation moved far from the starting structure."]}, "run_times": {"this_property": ["Our DFT code, r²SCAN single point (18 atoms, 45 k-points): 8 s on 4 vCPUs (Intel Xeon 6975P-C).", "Our DFT code, HSE06 single point (18 atoms, 24 k-points): 36 s on 16 vCPUs (AMD EPYC).", "Our DFT code, r²SCAN single point with band energies (18 atoms, 90 k-points, bands at 4 k-points): 16 s on 4 vCPUs (AMD EPYC).", "Our DFT code, r²SCAN DFPT Γ-point phonons, permittivity and Born charges with their ground state (18 atoms, 45 k-points, further k-points of its own for the field's response): 29 s on 16 vCPUs (AMD EPYC).", "pydefect, finite-size charge corrections, 33 runs: 2 to 4 s each on 4 vCPUs, summing to 78 s.", "Its runs, timed or not, include those on the perfect crystal, and any on an element, but not those behind its hull of competing phases."]}}